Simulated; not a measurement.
{"material": "amorphous SiO₂/largely crystalline HfO₂ with an oxide layer of 75% Ta and 25% Mo", "family": "dipole layers between amorphous silica and largely crystalline hafnia", "design": {"dopant": "Mo", "codopant": "Ta", "share": 75}, "added_cations_1e14_per_cm2": {"Mo": 1.81, "Ta": 5.44}, "method": "Learned potentials made this structure. NEP89 quenched the two films, and PET-MAD relaxed them, and then, with every mass set to 25 u, melted the middle of the stack at 5000 K, held it at 3200 K for 4.5 ps, cooled it to 1400 K in 9 ps and then to 100 K, and relaxed it. r²SCAN at 500 eV (PAW, Γ point, dipole correction) then relaxed it for up to 12 steps, towards 0.12 eV/Å. Atoms tagged 0 stayed where the potentials put them, and those tagged 2 moved as one body. The undoped stacks' and crystalline oxides' values were calculated beforehand in the DFT code, with the same PAW files. A threshold shift is the vacuum step of a blank, which is the same stack with a layer of HfO₂, less this stack's.", "check_against_measurements": "This method missed its check: for six elements, differences between mean shifts were 0.32 V off, where 0.25 was allowed and predicting no change gives 0.44. That supports a large change's direction, and not its size. The other quantities are unchecked. No measured shift was compared for Mo.", "limits": "There is no silicon channel, gate metal or fixed charge, and the layer was put at the interface by hand. The potentials have no explicit long-range electrostatics. PET-MAD's energies favour large dipoles more than r²SCAN's do, so it probably exaggerates differences between layers. The slab's free faces can set its gap. The melt's height is fixed by an assumed volume for each oxide, which the added thickness mostly repeats.", "note": "This is one small glass. Its step scatters from glass to glass by 0.6 to 1.2 V, depending on the layer, so only the mean of many is a prediction. A state's shares are as the DFT code divides it among the atoms, and another division would give other shares.", "zero_of_the_shifts": "The blank only adds HfO₂ to HfO₂, which should shift nothing, yet its vacuum step lies 0.26 ± 0.05 V from that of the stack with no layer, for an unknown cause. So the zero of these shifts is unsure by about that much, and those from the blank were mostly more negative than the measured ones.", "threshold_shift_of_all_cells_V": {"mean": -0.332, "standard_error": 0.071, "cells": 123, "mean_from_the_stack_with_no_layer": -0.061}, "r2SCAN": {"vacuum_step_hafnia_less_silica_eV": -1.788, "slab_gap_eV": 2.559, "highest_filled_state_shares": {"O": 0.95, "Si": 0.0, "Hf": 0.05, "Mo": 0.0, "Ta": 0.0}, "lowest_empty_state_shares": {"O": 0.39, "Si": 0.0, "Hf": 0.02, "Mo": 0.52, "Ta": 0.06}, "threshold_shift_V": 0.992, "largest_force_left_eV_per_angstrom": 0.06, "dopants": {"Mo": {"effective_coordination_number": 4.32, "oxygen_bond_angstrom": 1.815, "share_of_its_oxygens_on_Si": 0.1, "share_of_its_oxygens_on_Hf": 0.3}, "Ta": {"effective_coordination_number": 5.3, "oxygen_bond_angstrom": 1.949, "share_of_its_oxygens_on_Si": 0.29, "share_of_its_oxygens_on_Hf": 0.48}}, "Si_O_Si_bridges": 43, "oxygens_on_one_Si": 10, "O_O_bonds": 0}, "structure_from_the_learned_potentials": {"cell_angstrom": [10.5, 10.5, 30.0], "elements": "O Si O O Si O O O Si O O O Si Si O O Si O O Si Si Si O O O O O O O Si Si O O Si O Si Si O Si O O O O O O O Si O O Si O Si O Si O Si O O O Si O O O Si O O Si Si O O O O O O Hf O O Hf O Hf O Hf O O Hf O O O O O O Hf O O Hf Hf O O Hf O Hf O O O O O O Hf Hf Hf O Hf O Hf Hf O Hf O O O O Hf O O O Hf Hf O O Hf O O O Hf O O Hf O O O Hf O O O O O O Mo O O O O O O O O O O Ta O Ta O Mo O Ta Ta O O Ta O O Ta O", "tags": "11101001111001111000000001101101110011010000100011111010011010010000101122212222121121212211212111112211211111222112112211221221122212111222122111111111111111111111111111111", "positions_angstrom": [[0.793, 1.594, 14.399], [0.656, 8.879, 11.063], [5.977, 6.151, 9.107], [5.727, 4.44, 7.33], [6.035, 8.006, 11.017], [9.86, 3.636, 5.93], [4.069, 10.345, 7.669], [7.523, 8.092, 10.382], [9.462, 8.169, 13.496], [6.825, 3.778, 9.623], [6.168, 6.601, 11.811], [3.89, 1.062, 5.326], [5.192, 7.603, 6.114], [7.219, 2.208, 9.737], [1.024, 4.926, 10.251], [3.163, 5.937, 9.285], [1.557, 6.226, 9.391], [2.062, 2.992, 5.679], [9.553, 6.292, 6.088], [6.739, 4.906, 8.488], [4.602, 10.347, 6.124], [10.162, 10.208, 6.556], [0.714, 2.523, 7.866], [4.682, 3.587, 5.242], [3.867, 2.398, 7.585], [2.726, 4.336, 14.975], [2.009, 2.672, 11.669], [0.279, 1.008, 5.759], [8.705, 2.017, 9.007], [8.59, 8.723, 9.38], [3.622, 2.554, 5.965], [1.311, 7.652, 10.176], [7.604, 2.028, 11.332], [6.766, 9.224, 13.469], [6.201, 0.14, 6.291], [4.479, 6.776, 8.958], [1.355, 5.142, 14.463], [0.482, 1.469, 10.277], [4.22, 1.172, 8.611], [3.199, 1.151, 9.858], [7.399, 4.626, 5.354], [4.439, 8.884, 5.416], [8.222, 4.952, 7.801], [5.248, 6.187, 5.32], [5.822, 1.415, 9.203], [1.017, 6.368, 7.796], [5.783, 4.693, 5.738], [9.318, 7.638, 8.424], [9.927, 8.455, 15.024], [0.952, 3.974, 11.611], [3.564, 0.709, 14.507], [1.947, 1.207, 10.888], [1.699, 10.139, 11.36], [8.778, 4.847, 6.255], [6.377, 0.041, 14.349], [7.301, 9.563, 6.794], [8.658, 9.953, 6.015], [8.707, 2.3, 13.789], [1.301, 6.596, 15.068], [10.303, 7.266, 7.18], [8.36, 9.308, 13.131], [10.142, 0.188, 8.11], [4.367, 7.405, 7.485], [8.444, 3.027, 12.33], [7.586, 9.566, 8.396], [0.325, 8.695, 6.526], [10.347, 1.604, 8.878], [0.586, 2.57, 6.251], [9.915, 3.46, 11.756], [6.732, 8.081, 6.391], [9.779, 9.35, 10.311], [4.722, 7.992, 10.052], [8.736, 9.429, 22.743], [5.236, 6.706, 22.943], [1.737, 8.181, 24.328], [3.656, 8.137, 20.57], [3.478, 1.785, 24.752], [10.483, 0.344, 23.222], [5.23, 4.177, 22.746], [10.483, 5.593, 23.229], [4.934, 4.444, 16.75], [5.238, 8.18, 24.333], [3.371, 5.283, 21.105], [3.703, 2.884, 20.208], [6.984, 0.342, 23.23], [3.415, 0.155, 21.087], [6.982, 1.782, 24.757], [6.414, 3.503, 18.603], [10.486, 9.476, 24.696], [1.734, 6.706, 22.94], [6.676, 8.181, 20.237], [8.841, 3.559, 20.723], [1.733, 1.457, 22.936], [7.319, 6.057, 17.502], [8.73, 2.929, 24.333], [1.852, 9.266, 20.642], [1.982, 10.234, 18.904], [1.26, 7.47, 20.017], [2.026, 0.658, 15.654], [5.206, 5.688, 19.418], [1.731, 2.928, 24.33], [6.99, 9.476, 24.706], [1.658, 5.074, 19.084], [2.216, 9.13, 15.883], [3.486, 7.036, 24.752], [10.295, 6.597, 17.486], [5.198, 0.426, 19.194], [5.351, 4.025, 20.585], [3.266, 1.291, 18.989], [3.309, 6.517, 19.415], [10.483, 1.781, 24.753], [3.484, 5.593, 23.227], [8.735, 6.707, 22.942], [7.043, 1.47, 18.979], [1.68, 3.701, 20.651], [8.733, 1.459, 22.94], [10.421, 0.73, 18.651], [6.352, 1.413, 16.978], [3.488, 9.478, 24.704], [10.488, 7.034, 24.757], [8.414, 10.332, 18.881], [8.524, 9.294, 20.563], [5.242, 9.427, 22.747], [5.234, 1.455, 22.943], [7.076, 5.265, 21.125], [8.737, 8.18, 24.33], [6.983, 5.592, 23.231], [0.044, 5.237, 21.115], [9.061, 7.456, 19.89], [3.483, 0.343, 23.226], [6.974, 4.224, 24.707], [1.74, 9.428, 22.743], [10.443, 10.169, 20.756], [5.23, 2.93, 24.332], [6.982, 0.06, 21.117], [0.028, 2.714, 21.246], [5.2, 9.52, 20.635], [8.725, 4.179, 22.749], [6.988, 7.032, 24.758], [1.731, 4.177, 22.746], [7.218, 6.401, 19.475], [10.476, 4.224, 24.703], [3.479, 4.228, 24.704], [4.686, 7.77, 18.17], [6.524, 7.788, 14.193], [7.601, 4.37, 12.615], [1.431, 2.17, 19.209], [4.554, 4.394, 14.954], [5.102, 2.726, 14.698], [0.237, 8.288, 12.509], [1.329, 4.952, 12.855], [8.986, 2.185, 19.148], [3.388, 1.427, 16.98], [2.34, 7.316, 17.58], [4.25, 6.798, 15.57], [0.141, 4.231, 15.089], [5.899, 9.233, 12.082], [0.124, 1.503, 16.783], [6.952, 4.355, 16.94], [6.645, 4.992, 15.098], [0.597, 7.985, 16.442], [4.791, 9.581, 16.272], [3.833, 8.061, 16.635], [8.442, 3.301, 16.436], [9.881, 2.558, 15.262], [10.487, 6.149, 19.323], [8.902, 4.974, 19.227], [4.888, 5.248, 13.462], [6.967, 6.009, 13.401], [6.922, 2.65, 20.79], [0.05, 9.397, 17.525], [5.2, 0.846, 15.566], [8.777, 6.689, 13.371]]}, "structure_after_r2SCAN": {"cell_angstrom": [10.5, 10.5, 30.0], "elements": "O Si O O Si O O O Si O O O Si Si O O Si O O Si Si Si O O O O O O O Si Si O O Si O Si Si O Si O O O O O O O Si O O Si O Si O Si O Si O O O Si O O O Si O O Si Si O O O O O O Hf O O Hf O Hf O Hf O O Hf O O O O O O Hf O O Hf Hf O O Hf O Hf O O O O O O Hf Hf Hf O Hf O Hf Hf O Hf O O O O Hf O O O Hf Hf O O Hf O O O Hf O O Hf O O O Hf O O O O O O Mo O O O O O O O O O O Ta O Ta O Mo O Ta Ta O O Ta O O Ta O", "tags": "11101001111001111000000001101101110011010000100011111010011010010000101122212222121121212211212111112211211111222112112211221221122212111222122111111111111111111111111111111", "positions_angstrom": [[0.635, 1.075, 14.402], [0.616, 8.81, 11.084], [5.979, 6.153, 9.1], [5.727, 4.44, 7.33], [6.034, 7.903, 11.046], [9.86, 3.636, 5.93], [4.069, 10.345, 7.669], [7.5, 8.051, 10.38], [9.433, 7.993, 13.531], [6.826, 3.768, 9.615], [6.179, 6.478, 11.813], [3.89, 1.062, 5.326], [5.192, 7.603, 6.114], [7.218, 2.195, 9.695], [1.044, 4.851, 10.23], [3.162, 5.929, 9.274], [1.552, 6.182, 9.387], [2.062, 2.992, 5.679], [9.553, 6.292, 6.088], [6.739, 4.906, 8.488], [4.602, 10.347, 6.124], [10.162, 10.208, 6.556], [0.714, 2.523, 7.866], [4.682, 3.587, 5.242], [3.867, 2.398, 7.585], [2.732, 4.077, 14.93], [1.999, 2.576, 11.684], [0.279, 1.008, 5.759], [8.713, 2.034, 8.974], [8.568, 8.7, 9.385], [3.622, 2.554, 5.965], [1.267, 7.579, 10.202], [7.599, 1.938, 11.272], [6.719, 9.016, 13.556], [6.201, 0.14, 6.291], [4.479, 6.776, 8.958], [1.332, 4.822, 14.458], [0.488, 1.404, 10.263], [4.22, 1.172, 8.611], [3.198, 1.101, 9.858], [7.399, 4.626, 5.354], [4.439, 8.884, 5.416], [8.222, 4.952, 7.801], [5.248, 6.187, 5.32], [5.817, 1.411, 9.174], [1.017, 6.368, 7.796], [5.783, 4.693, 5.738], [9.318, 7.638, 8.424], [9.933, 8.201, 15.062], [0.944, 3.878, 11.57], [3.408, 0.385, 14.553], [1.942, 1.121, 10.884], [1.678, 10.06, 11.358], [8.778, 4.847, 6.255], [6.285, -0.196, 14.449], [7.301, 9.563, 6.794], [8.658, 9.953, 6.015], [8.71, 2.089, 13.695], [1.184, 6.234, 15.135], [10.303, 7.266, 7.18], [8.312, 9.138, 13.258], [10.142, 0.188, 8.11], [4.367, 7.405, 7.485], [8.459, 2.888, 12.284], [7.586, 9.566, 8.396], [0.325, 8.695, 6.526], [10.347, 1.604, 8.878], [0.586, 2.57, 6.251], [9.907, 3.366, 11.696], [6.732, 8.081, 6.391], [9.751, 9.313, 10.334], [4.714, 7.949, 10.091], [8.645, 8.93, 22.764], [5.146, 6.207, 22.964], [1.646, 7.681, 24.349], [3.565, 7.694, 20.593], [3.388, 1.285, 24.773], [10.392, -0.155, 23.243], [5.139, 3.678, 22.767], [10.392, 5.094, 23.25], [4.919, 4.034, 16.723], [5.148, 7.68, 24.354], [3.268, 4.827, 21.117], [3.635, 2.441, 20.23], [6.894, -0.157, 23.25], [3.337, -0.301, 21.109], [6.891, 1.283, 24.778], [6.385, 3.174, 18.642], [10.396, 8.976, 24.716], [1.644, 6.206, 22.961], [6.599, 7.744, 20.22], [8.746, 3.125, 20.724], [1.642, 0.957, 22.957], [7.243, 5.685, 17.52], [8.64, 2.43, 24.354], [1.762, 8.825, 20.664], [1.908, 9.807, 18.944], [1.185, 7.03, 20.042], [1.871, 0.226, 15.709], [5.113, 5.279, 19.46], [1.64, 2.429, 24.35], [6.899, 8.976, 24.726], [1.571, 4.647, 19.086], [2.164, 8.723, 15.912], [3.395, 6.537, 24.773], [10.198, 6.232, 17.525], [5.129, -0.022, 19.217], [5.264, 3.594, 20.598], [3.201, 0.841, 19.036], [3.219, 6.104, 19.421], [10.392, 1.282, 24.774], [3.393, 5.094, 23.248], [8.644, 6.207, 22.962], [6.949, 1.07, 18.97], [1.597, 3.27, 20.655], [8.642, 0.96, 22.961], [10.339, 0.353, 18.668], [6.178, 1.117, 17.028], [3.398, 8.979, 24.725], [10.397, 6.534, 24.778], [8.317, 9.93, 18.91], [8.437, 8.861, 20.567], [5.151, 8.927, 22.768], [5.144, 0.956, 22.964], [7.004, 4.797, 21.143], [8.646, 7.68, 24.351], [6.893, 5.092, 23.252], [-0.046, 4.783, 21.128], [8.978, 7.011, 19.938], [3.393, -0.157, 23.247], [6.883, 3.725, 24.728], [1.65, 8.928, 22.764], [10.355, 9.722, 20.8], [5.14, 2.431, 24.353], [6.889, -0.419, 21.163], [-0.068, 2.27, 21.226], [5.126, 9.061, 20.648], [8.634, 3.679, 22.77], [6.897, 6.533, 24.779], [1.64, 3.678, 22.767], [7.134, 5.955, 19.491], [10.385, 3.725, 24.724], [3.388, 3.728, 24.725], [4.62, 7.374, 18.19], [6.467, 7.564, 14.25], [7.61, 4.213, 12.622], [1.373, 1.744, 19.232], [4.566, 4.108, 14.901], [5.025, 2.404, 14.657], [0.186, 8.208, 12.527], [1.299, 4.816, 12.848], [8.886, 1.788, 19.126], [3.3, 0.985, 17.02], [2.282, 6.938, 17.598], [4.215, 6.409, 15.562], [0.174, 3.806, 15.028], [5.88, 9.074, 12.163], [0.092, 1.168, 16.818], [6.892, 3.982, 16.94], [6.595, 4.738, 15.105], [0.538, 7.604, 16.49], [4.708, 9.201, 16.243], [3.802, 7.679, 16.64], [8.36, 2.902, 16.383], [9.821, 2.188, 15.225], [10.404, 5.72, 19.338], [8.83, 4.542, 19.223], [4.933, 4.934, 13.393], [6.924, 5.819, 13.406], [6.814, 2.183, 20.782], [-0.011, 9.042, 17.561], [5.024, 0.563, 15.605], [8.738, 6.523, 13.372]]}, "run_times": ["melt and quench of 2 cells with the learned potential PET-MAD, 64 runs (173 atoms): 2,261 to 5,002 s each on 4 vCPUs (AMD EPYC, Intel Xeon).", "r²SCAN relaxation, 128 runs (173 atoms): 143 to 1,154 s each on 16 vCPUs (AMD EPYC, Intel Xeon).", "HSE06 single point, 4 runs (173 atoms): 465 to 1,065 s each on 16 vCPUs (AMD EPYC, Intel Xeon)."]}